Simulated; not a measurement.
{"formula": "CaLu2O4", "space_group": "Pnma", "property": "elastic stiffness", "method": {"name": "r²SCAN, from the stresses under strains of about 1% with the atoms relaxed, at 0 K", "program": "dft", "known_error": "In our tests of r²SCAN on semiconductors and insulators without moments, the bulk modulus was typically 6% from the measured one (167 crystals), and the shear modulus 4%, mostly too high (57)."}, "notes": ["The constants are the independent ones, in Voigt's notation, with x along a and y in the plane of a and b.", "The first three moduli are a polycrystal's, as Hill's means of Reuss's and Voigt's bounds, and they give the sound speeds and the Debye temperature. The hydrostatic bulk modulus is a single crystal's, in the limit of zero pressure. The minimum conductivity is Cahill's estimate of what vibrations alone would carry in the same solid fully disordered, at high temperature, and isn't the crystal's.", "An elastically stable crystal can still have unstable vibrations.", "The remaining notes are on the crystal's structure and ground state.", "The gap in r²SCAN is typically 20 to 30% too narrow, by our tests."], "values": {"bulk_modulus_GPa": 127, "shear_modulus_GPa": 74.6, "young_modulus_GPa": 187, "poisson_ratio": 0.25, "elastically_stable": true, "elastic_constants_GPa": {"C11": 178, "C12": 77.8, "C13": 53.6, "C22": 315, "C23": 85.3, "C33": 261, "C44": 78.1, "C55": 66.0, "C66": 58.8}, "density_g_per_cm3": 8.2, "hydrostatic_bulk_modulus_GPa": 122, "bulk_modulus_bounds_GPa": [122, 132], "shear_modulus_bounds_GPa": [72.8, 76.4], "universal_anisotropy_index": 0.32, "bulk_over_shear_modulus": 1.7, "young_moduli_along_x_y_z_GPa": [155, 265, 231], "linear_compressibilities_along_x_y_z_per_TPa": [4.22, 1.46, 2.49], "longitudinal_sound_speed_km_per_s": 5.26, "transverse_sound_speed_km_per_s": 3.02, "mean_sound_speed_km_per_s": 3.35, "debye_temperature_K": 423, "minimum_lattice_thermal_conductivity_W_per_m_K": 1.1}, "measured": ["Measured: density 8.09 g/cm³ (CaFe2O4 type, single crystal, X-ray diffraction)."], "structure": {"cell": {"a": 9.695, "b": 3.285, "c": 11.549}, "sites": [["Ca", "4c", 0.2454, 0.25, 0.1489], ["Lu", "4c", 0.0771, 0.25, 0.8895], ["Lu", "4c", 0.0783, 0.25, 0.3875], ["O", "4c", 0.0783, 0.25, 0.58], ["O", "4c", 0.2868, 0.25, 0.8186], ["O", "4c", 0.3686, 0.25, 0.5216], ["O", "4c", 0.4906, 0.25, 0.2857]], "relaxed_in": "r²SCAN", "starting_structure": "a measured one from the Crystallography Open Database"}, "ground_state": {"method": "r²SCAN", "program": "dft", "energy_above_hull_meV_per_atom": 32, "magnetic_order": "none"}, "run_times": {"this_property": ["r²SCAN relaxation in a fixed cell for the elastic constants, 7 runs (28 atoms, 60 k-points): from 24 s (3 steps) to 2.4 min (8 steps) on 16 vCPUs, summing to 9.1 min."]}}